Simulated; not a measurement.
{"formula": "Ba4Bi3F17", "space_group": "P1", "property": "relaxed structure and formation energy", "method": {"name": "r²SCAN", "program": "dft", "known_error": "On oxides and halides in our tests, it missed measured formation enthalpies by 0.07 eV per atom and volumes by 1% on average. Its competing phases and elements may have used any of our builds. Put on one zero, their energies agreed within 0.13 meV per atom in nine of ten, but about one magnetic run in fifty ended in another state."}, "notes": ["A learned potential took the relaxation's first steps, and DFT finished it. No distortion of lower symmetry was looked for, except any that an order of spins or orbitals brings, so the crystal may be unstable against one.", "The values with spin–orbit coupling rest on a further run, with no atom moved. All the others leave it out. In our tests on four compounds of Pb, formation energies lay 0.12 eV per atom below measured enthalpies on average without the coupling, and 0.03 below with it.", "The hull is built from a list of measured and predicted phases of these elements, in the same method. Most of those were relaxed by a learned potential and then loosely by DFT, which in a few left the potential's cell as it was.", "Without spin–orbit coupling, which lowers free atoms of Tl, Pb, Bi and Po, the cohesive energy is too high.", "A label such as Ba1 counts that element's sites, in the structure's order.", "The formation energy is relative to bcc Ba, rhombohedral Bi and F₂ molecules.", "Our list of phases has no other structure of this formula, so none was compared.", "The relaxed crystal is itself among the listed phases, one from the Materials Project.", "Without spin–orbit coupling, the gap in r²SCAN of a compound of Pb, Bi or Po can be far wider than the real one, as it is in PbTe and Bi₂Te₃.", "With spin–orbit coupling a gap in r²SCAN is usually too narrow, so it needn't be nearer the real one than the gap without."], "caution": "Some of these results are doubtful; see the notes after them.", "structure": {"cell": {"a": 9.43, "b": 9.477, "c": 9.53, "alpha": 72.69, "beta": 72.76, "gamma": 72.93}, "sites": [["Ba", "1a", 0, 0, 0], ["Ba", "1a", 0.0394, 0.6259, 0.791], ["Ba", "1a", 0.1968, 0.9508, 0.3683], ["Ba", "1a", 0.2467, 0.5773, 0.1722], ["Ba", "1a", 0.3677, 0.2018, 0.9396], ["Ba", "1a", 0.4191, 0.8372, 0.7455], ["Ba", "1a", 0.5709, 0.1577, 0.3276], ["Ba", "1a", 0.6165, 0.7824, 0.1115], ["Bi", "1a", 0.1219, 0.2722, 0.5979], ["Bi", "1a", 0.4618, 0.5055, 0.5209], ["Bi", "1a", 0.6911, 0.425, 0.8978], ["Bi", "1a", 0.7808, 0.0663, 0.671], ["Bi", "1a", 0.8422, 0.7349, 0.4421], ["Bi", "1a", 0.9254, 0.3511, 0.2187], ["F", "1a", 0.0396, 0.0467, 0.6725], ["F", "1a", 0.0479, 0.8139, 0.2694], ["F", "1a", 0.0506, 0.5437, 0.5105], ["F", "1a", 0.0977, 0.1521, 0.1317], ["F", "1a", 0.1226, 0.2832, 0.3431], ["F", "1a", 0.1315, 0.4352, 0.0371], ["F", "1a", 0.171, 0.7472, 0.9208], ["F", "1a", 0.2314, 0.1038, 0.7955], ["F", "1a", 0.2624, 0.4039, 0.7012], ["F", "1a", 0.288, 0.7154, 0.6022], ["F", "1a", 0.3127, 0.8894, 0.0546], ["F", "1a", 0.3294, 0.0623, 0.5109], ["F", "1a", 0.3506, 0.3845, 0.413], ["F", "1a", 0.3827, 0.6791, 0.3189], ["F", "1a", 0.4477, 0.0321, 0.1936], ["F", "1a", 0.4831, 0.346, 0.0776], ["F", "1a", 0.5055, 0.4837, 0.7663], ["F", "1a", 0.5211, 0.6265, 0.9786], ["F", "1a", 0.5655, 0.2349, 0.6089], ["F", "1a", 0.573, 0.9713, 0.8394], ["F", "1a", 0.6019, 0.6942, 0.4552], ["F", "1a", 0.6511, 0.4371, 0.3142], ["F", "1a", 0.6645, 0.9348, 0.5453], ["F", "1a", 0.7065, 0.174, 0.8752], ["F", "1a", 0.7568, 0.6334, 0.7144], ["F", "1a", 0.7626, 0.9102, 0.233], ["F", "1a", 0.7983, 0.244, 0.1051], ["F", "1a", 0.8152, 0.535, 0.0157], ["F", "1a", 0.8529, 0.8692, 0.8865], ["F", "1a", 0.8638, 0.3084, 0.5902], ["F", "1a", 0.8667, 0.1338, 0.3947], ["F", "1a", 0.914, 0.5937, 0.2555], ["F", "1a", 0.9549, 0.8435, 0.5646], ["F", "1a", 0.9722, 0.3331, 0.8182]], "relaxed_in": "r²SCAN", "before_relaxation": {"source": "a calculated one from the Materials Project", "space_group": "P1", "cell": {"a": 9.434, "b": 9.474, "c": 9.533, "alpha": 72.73, "beta": 72.78, "gamma": 72.94}, "sites": [["Ba", "1a", 0, 0, 0], ["Ba", "1a", 0.0393, 0.6245, 0.7903], ["Ba", "1a", 0.1964, 0.9507, 0.3695], ["Ba", "1a", 0.2481, 0.5768, 0.1725], ["Ba", "1a", 0.3691, 0.2018, 0.9392], ["Ba", "1a", 0.4212, 0.8355, 0.7448], ["Ba", "1a", 0.5727, 0.1583, 0.3282], ["Ba", "1a", 0.6181, 0.7814, 0.111], ["Bi", "1a", 0.1247, 0.2721, 0.5969], ["Bi", "1a", 0.4631, 0.5035, 0.523], ["Bi", "1a", 0.6949, 0.4213, 0.8967], ["Bi", "1a", 0.7834, 0.066, 0.67], ["Bi", "1a", 0.8418, 0.7339, 0.4438], ["Bi", "1a", 0.925, 0.3528, 0.2184], ["F", "1a", 0.0416, 0.0456, 0.6671], ["F", "1a", 0.0475, 0.8129, 0.2703], ["F", "1a", 0.0503, 0.543, 0.5104], ["F", "1a", 0.0979, 0.1523, 0.133], ["F", "1a", 0.1209, 0.2866, 0.3446], ["F", "1a", 0.1307, 0.4352, 0.0381], ["F", "1a", 0.1713, 0.7462, 0.9202], ["F", "1a", 0.2309, 0.1038, 0.7943], ["F", "1a", 0.2627, 0.4017, 0.6996], ["F", "1a", 0.2892, 0.7126, 0.6026], ["F", "1a", 0.3134, 0.8882, 0.054], ["F", "1a", 0.3285, 0.0662, 0.5113], ["F", "1a", 0.3492, 0.3836, 0.4153], ["F", "1a", 0.3855, 0.678, 0.3197], ["F", "1a", 0.4482, 0.032, 0.1947], ["F", "1a", 0.4864, 0.3452, 0.0768], ["F", "1a", 0.5071, 0.4784, 0.7657], ["F", "1a", 0.5234, 0.6248, 0.9765], ["F", "1a", 0.5661, 0.2352, 0.6088], ["F", "1a", 0.5747, 0.9716, 0.8386], ["F", "1a", 0.6017, 0.6917, 0.4628], ["F", "1a", 0.653, 0.4366, 0.3158], ["F", "1a", 0.667, 0.9343, 0.5456], ["F", "1a", 0.7102, 0.1715, 0.8778], ["F", "1a", 0.7593, 0.6315, 0.713], ["F", "1a", 0.7623, 0.909, 0.2352], ["F", "1a", 0.7989, 0.2457, 0.1043], ["F", "1a", 0.8157, 0.5326, 0.0163], ["F", "1a", 0.8543, 0.8699, 0.8836], ["F", "1a", 0.8615, 0.3069, 0.5958], ["F", "1a", 0.8667, 0.1353, 0.3962], ["F", "1a", 0.9102, 0.5939, 0.2558], ["F", "1a", 0.953, 0.8441, 0.5645], ["F", "1a", 0.9728, 0.333, 0.8195]]}}, "values": {"formation_energy_eV_per_atom": -3.446, "energy_above_hull_meV_per_atom": 0, "cohesive_energy_eV_per_atom": 4.69, "band_gap_eV": 5.55, "gap_is_direct": true, "least_direct_gap_eV": 5.55, "density_g_per_cm3": 6.58, "volume_Å3_per_atom": 15.76, "magnetic_order": "none", "formation_energy_with_spin_orbit_eV_per_atom": -3.369, "band_gap_with_spin_orbit_eV": 4.57, "least_direct_gap_with_spin_orbit_eV": 4.58, "dimensions_of_bonding": 3, "is_polar": true, "nearest_neighbours_Å": {"Bi–F": 2.27, "Ba–F": 2.62, "F–F": 2.82}, "neighbours": {"Ba1, Ba3, Ba4 and Ba5": "11 F at 2.62 to 3.18 Å", "Ba2 and Ba7": "10 F at 2.63 to 2.97 Å", "Ba6 and Ba8": "11 F at 2.63 to 3.29 Å [more F from 3.70 Å]", "Bi1 and Bi4": "9 F at 2.28 to 2.62 Å", "Bi2, Bi3, Bi5 and Bi6": "8 F at 2.27 to 2.49 Å", "F1, F3, F5, F24, F31 and F34": "2 Bi at 2.28 to 2.49 Å (117 to 140° apart) and 2 Ba at 2.94 to 3.18 Å", "F2, F4, F6, F8, F10, F12, F14, F16, F18, F20, F26 and F29": "1 Bi at 2.27 to 2.49 Å and 3 Ba at 2.63 to 2.80 Å", "F7 and F15": "4 Ba at 2.62 to 2.66 Å", "F9, F13, F23, F27, F28 and F33": "2 Bi at 2.35 to 2.62 Å and 2 Ba at 2.63 to 2.76 Å", "F11": "8 F at 2.82 to 2.88 Å and 6 Ba at 2.90 to 3.03 Å", "F17, F19, F21, F22, F25 and F32": "2 Bi at 2.29 to 2.46 Å (142 to 145° apart) and 2 Ba at 2.92 to 3.29 Å", "F30": "2 Bi at 2.38 and 2.47 Å (112° apart)"}, "shortest_distances_of_other_pairs_Å": {"Ba–Bi": 3.98}, "lowest_mixture_of_other_formulas": [{"formula": "BaBi2F8", "space_group": "C2/m", "share_of_atoms": 0.688, "formation_energy_eV_per_atom": -3.063, "structure_is_from": "OQMD"}, {"formula": "BaF2", "space_group": "Fm-3m", "share_of_atoms": 0.312, "formation_energy_eV_per_atom": -4.183, "structure_is_from": "the Materials Project"}], "energy_above_that_mixture_meV_per_atom": -33}, "notes_on_the_results": {"notes": ["Through its 10 to 11 F, each Ba shares faces with 0 to 4 Ba and 3 Bi, edges with 3 to 6 Ba and 2 to 3 Bi, and corners with 3 to 4 Ba. Through their 9 F, Bi1 and Bi4 each share faces with 4 Ba, edges with 3 Ba and 2 Bi, and corners with 3 Bi. Through their 8 F, Bi2, Bi3, Bi5 and Bi6 each share faces with 4 Ba, edges with 3 Ba and 1 Bi, and corners with 4 Bi.", "No moments survive from a start with parallel spins.", "The band gap is direct, at the zone-boundary point k = (0.5, 0, 0). Here k is in the reciprocal axes of the conventional cell.", "Its band edges weren't searched for again with spin–orbit coupling, so its gap with that may be too wide."]}, "run_times": {"relaxation_and_ground_state": ["The learned potential PET-MAD, first guess at the structure, which DFT may not use (48 atoms): 15 s on 4 vCPUs (AMD EPYC).", "r²SCAN single point, 3 runs (48 atoms): from 17 s (12 k-points) to 48 s (60 k-points) on 16 vCPUs (AMD EPYC), summing to 86 s.", "r²SCAN relaxation (48 atoms, 12 k-points, 6 steps): 25 s on 16 vCPUs (AMD EPYC).", "r²SCAN single point with band energies, 3 runs (48 atoms, 12 k-points): from 27 s (bands at 15 k-points) to 71 s (bands at 70 k-points) on 16 vCPUs (AMD EPYC), summing to 2.6 min.", "r²SCAN+SOC single point with band energies (48 atoms, 12 k-points, bands at 11 k-points): 76 s on 16 vCPUs (AMD EPYC).", "Together these used 92 vCPU-minutes."]}}